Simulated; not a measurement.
{"formula": "ZrNI", "space_group": "Pmmn", "property": "Seebeck coefficient against doping and temperature", "of": {"carriers": "holes"}, "method": {"name": "Boltzmann equation at a constant relaxation time, on r²SCAN's bands with spin–orbit coupling and without rVV10", "program": "The DFT code and BoltzTraP2 26.3.1", "known_error": "In our only tests with gaps over 1 eV in r²SCAN, on three oxides and TiCoSb, whose gaps reach 2.2 eV, it fell short of all 14 measured coefficients, typically by a third. Our checks add no k-points between the lines that a note describes, so a value can occasionally be off by several times what they show, above all where many bands cross near an edge, as in a supercell."}, "notes": ["Each mass is that of one parabolic band with as many holes and the same conductivity or Seebeck coefficient.", "The values without an axis are for grains of all orientations side by side.", "While one sign of carrier conducts, the coefficient depends on how the relaxation time changes with energy, and not on its length. The second set of values has scattering in proportion to the density of states, which in doped crystals missed measurements by more, nearly always falling short, and sometimes had the wrong sign.", "Doping only moves the Fermi level in the static crystal's bands, which is crude at 10²¹ per cm³. Phonon drag and polarons are left out, and whether the crystal can be so doped or so heated isn't calculated.", "The remaining notes are on the crystal's structure and ground state.", "The gap in r²SCAN+rVV10 is typically 20 to 30% too narrow, by our tests.", "With spin–orbit coupling a gap in r²SCAN+rVV10 is usually too narrow, so it needn't be nearer the real one than the gap without."], "structure": {"origin_choice": 2, "cell": {"a": 3.746, "b": 4.1, "c": 9.475}, "sites": [["Zr", "2a", 0.25, 0.25, 0.0902], ["N", "2b", 0.25, 0.75, 0.0246], ["I", "2b", 0.25, 0.75, 0.6668]], "relaxed_in": "r²SCAN+rVV10", "starting_structure": "a calculated one from the Materials Project"}, "values": {"net_doping_per_cm3": [1e+18, 1e+19, 1e+20, 1e+21], "seebeck_coefficient_microvolt_per_K": {"300 K": [430, 238, 91, 76], "600 K": [554, 360, 196, 126], "900 K": [665, 469, 289, 163]}, "seebeck_coefficient_with_scattering_by_density_of_states_microvolt_per_K": {"300 K": [374, 184, 41, -18], "600 K": [465, 269, 93, 0], "900 K": [534, 338, 151, 31]}, "seebeck_coefficient_by_axis_microvolt_per_K": {"a": {"300 K": [433, 241, 96, 68], "600 K": [559, 364, 198, 116], "900 K": [663, 467, 285, 154]}, "b": {"300 K": [417, 224, 71, 137], "600 K": [544, 351, 200, 187], "900 K": [698, 504, 332, 214]}, "c": {"300 K": [431, 240, 92, 38], "600 K": [541, 346, 172, 74], "900 K": [621, 424, 239, 102]}}, "conductivity_over_relaxation_time_1e18_per_ohm_m_s": {"300 K": [0.058, 0.57, 5.0, 35], "600 K": [0.049, 0.49, 4.5, 33], "900 K": [0.041, 0.41, 3.9, 31]}, "conductivity_over_relaxation_time_by_axis_1e18_per_ohm_m_s": {"a": {"300 K": [0.12, 1.2, 11, 80], "600 K": [0.11, 1.1, 9.8, 73], "900 K": [0.088, 0.88, 8.4, 67]}, "b": {"300 K": [0.033, 0.31, 2.4, 16], "600 K": [0.025, 0.24, 2.0, 19], "900 K": [0.021, 0.21, 2.0, 21]}, "c": {"300 K": [0.021, 0.21, 1.9, 8.9], "600 K": [0.018, 0.18, 1.6, 8.1], "900 K": [0.013, 0.13, 1.2, 6.9]}}, "undoped_seebeck_coefficient_microvolt_per_K": {"900 K": -102}, "undoped_seebeck_coefficient_with_scattering_by_density_of_states_microvolt_per_K": {"900 K": -295}, "undoped_seebeck_coefficient_by_axis_microvolt_per_K": {"a": {"900 K": 110}, "b": {"900 K": -577}, "c": {"900 K": 1056}}, "undoped_conductivity_over_relaxation_time_1e18_per_ohm_m_s": {"900 K": 0.00061}, "undoped_conductivity_over_relaxation_time_by_axis_1e18_per_ohm_m_s": {"a": {"900 K": 0.0011}, "b": {"900 K": 0.00068}, "c": {"900 K": 8.3e-05}}, "undoped_carriers_of_each_sign_per_cm3": {"900 K": 6400000000000000.0}, "fermi_level_below_the_valence_band_top_eV": {"300 K": [-0.06, 0.0, 0.11, 0.31], "600 K": [-0.19, -0.07, 0.08, 0.28], "900 K": [-0.36, -0.18, 0.01, 0.25]}, "conductivity_mass_in_electron_masses": {"300 K": [0.49, 0.5, 0.56, 0.81], "600 K": [0.57, 0.58, 0.63, 0.85], "900 K": [0.69, 0.69, 0.73, 0.9]}, "seebeck_mass_in_electron_masses": {"300 K": [0.61, 0.61, 0.7, 2.6], "600 K": [0.8, 0.82, 0.99, 2.4], "900 K": [1.3, 1.3, 1.4, 2.3]}, "highest_power_factor_over_relaxation_time_1e10_W_per_m_K2_s": {"300 K": 20, "600 K": 53, "900 K": 84}, "doping_at_that_power_factor_per_cm3": {"300 K": 1e+21, "600 K": 1e+21, "900 K": 1e+21}, "seebeck_coefficient_at_that_power_factor_microvolt_per_K": {"300 K": 76, "600 K": 126, "900 K": 163}, "with_a_coefficient_of_at_least_100_microvolt_per_K": {"highest_power_factor_over_relaxation_time_1e10_W_per_m_K2_s": {"300 K": 4.2}, "doping_at_that_power_factor_per_cm3": {"300 K": 7e+19}, "seebeck_coefficient_at_that_power_factor_microvolt_per_K": {"300 K": 111}}, "gap_of_these_bands_eV": 1.51}, "ground_state": {"method": "r²SCAN+rVV10", "program": "dft", "energy_above_hull_meV_per_atom": 0, "magnetic_order": "none"}, "notes_on_the_results": {"notes": ["The bands have a gap of 1.51 eV, against a gap of 1.67 eV without spin–orbit coupling.", "Within 0.3 eV of their top, the valence bands have maxima at Γ (one valley) and at a point near k = (0.36, 0, 0) (2 valleys, 0.29 eV lower). Here k is in the reciprocal axes of the conventional cell. Valleys with a barrier of under 15 meV between them count as one. Where two bands cross, the interpolation can make the crossing look like a valley.", "The sums count the calculated bands' states within 1.2 eV of the band edges, with BoltzTraP2's limit on the Fermi function's argument (fd._FD_XMAX) set to 60. For the second set, our script finds the mean squared velocity at each energy in bins of 0.005 meV, on up to eight randomly shifted k-meshes.", "BoltzTraP2 interpolated the bands from 482 k-points that symmetry leaves distinct, and misses further points near the edges by about 1 meV. The crystal's lattice planes lie up to 9.5 Å apart, so each k-point near a band edge was put on a line of 12 across the zone, at right angles to those planes. As a check, the sums were repeated with lines of half as many, and with a Fourier series that is smoother from one line to the next, each time with other random shifts. That changes the given tables of Seebeck coefficients and conductivities by 3% or less, with a coefficient's size taken as at least 86 μV/K and at most 500.", "The undoped values hang on the gap, and the coefficient above all on the assumption that electrons and holes have the same relaxation time. At 900 K they hold only for a perfect crystal, since a real one's defects can outnumber so few carriers. At 300 and 600 K so few carriers cross the gap that they aren't given.", "The highest power factor is sought among the dopings of 10¹⁷ to 10²¹ per cm³ that give the coefficient the carriers' own sign, and leave the Fermi level within 0.5 eV of the gap. At 300, 600 and 900 K it is still rising at one of those limits. At 300 K its coefficient is under 100 μV/K in size, so the carriers' own conduction of heat would leave a poor thermoelectric."]}, "run_times": {"this_property": ["r²SCAN single point, 2 runs (6 atoms): 5 s (60 k-points) and 8 s (252 k-points) on 4 vCPUs (AMD EPYC).", "r²SCAN single point with band energies, 2 runs (6 atoms, 60 k-points): 6 s (bands at 4 k-points) and 8 s (bands at 102 k-points) on 4 vCPUs (AMD EPYC).", "r²SCAN+SOC single point with band energies, 3 runs (6 atoms, 60 k-points): from 10 s (bands at 56 k-points) to 25 s (bands at 127 k-points) on 16 vCPUs (Intel Xeon), summing to 47 s.", "r²SCAN+SOC single point with band energies (6 atoms, 60 k-points, bands at 222 k-points): 70 s on 4 vCPUs (Intel Xeon).", "BoltzTraP2, band interpolation and Boltzmann transport, 3 runs (6 atoms, 6 bands): from 10 s to 11 s (both of those: 482 irreducible k-points) on 4 vCPUs (Intel Xeon), summing to 32 s.", "BoltzTraP2, band interpolation and search for valleys (6 atoms, 6 bands, 266 irreducible k-points): 3 s on 4 vCPUs (AMD EPYC).", "Together these used 21 vCPU-minutes."]}}